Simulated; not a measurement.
{"material": "amorphous Al₀.₆Si₀.₄O₁.₇ on GaN", "family": "amorphous insulators on GaN and silicon carbide", "design": {"channel": "GaN", "host": "Al", "guest": "Si", "share": 0.4, "nitrogen": 0}, "what": "band alignment of amorphous Al₀.₆Si₀.₄O₁.₇ on GaN(0001)", "method": "The line-up is the mean of 10 stacks in r²SCAN, and the insulator's edges are the median of 6 vibrating cells in dielectric-dependent PBE0. All were quenched with the learned potential PET-MAD. The channel's edges are HSE06's, with spin–orbit coupling. The code is our DFT code, but for the channel's lattice and spin–orbit shift and the permittivity, which are VASP's. The interfaces are abrupt, with no interlayer. A stack has a gap if r²SCAN gives it over 0.3 eV at its one k-point. The others are averaged in, and the barriers are unsound if they are the majority. The optical permittivity is from r²SCAN in VASP.", "check_against_measurements": {"summary": "Barriers for holes were compared with 18 photoemission values from three groups, mostly of simple oxides on GaN. A change of insulator within one group's values was 0.63 eV off, against 1.03 eV for predicting no change, but among the metal oxides alone it was hardly better than predicting no change. Barriers for electrons failed the same check (1.6 eV off, no better than no change), and oxynitrides, the interface's own dipole and the other properties are unchecked.", "properties": {"barrier for holes": {"bar": "missed, with an error in a change of 0.63 eV, where 0.5 was allowed and predicting no change gives 1.03", "least_change_taken_as_resolved": "0.65 eV"}}, "failed": {"barrier for electrons": "an error in a change of 1.63 eV, against a bar of 0.50 and 1.60 for predicting no change"}}, "known_limit": "Against 12 measured cases on GaN and SiC, ten of this method's conduction edges were within about 0.8 eV, as often high as low. MgO's was about 3 eV too low, and that of an oxide of Al and Ti 1.5 eV too high. So a change in the barrier for electrons between insulators was no better than predicting none.", "caveats": ["By our own rule, a cell is partly crystallised if its cations' strongest Bragg peak is over half a perfect crystal's. Glassy ones have 0.15 to 0.4 of it, and some lie between.", "The hybrid's gaps of these glasses can miss those of real films by about 2 eV either way. Silica's is 9.9 eV against a measured 8.9 (Afanas'ev and Stesmans, 2000), and MgO's barriers on GaN are 2.3 eV for holes and 0.1 for electrons, against a measured 1.2 and 2.8 (Supardan and colleagues, 2019)."], "against_photoemission": "This very pair wasn't compared. In the check's Al₂O₃ on GaN, the insulator's conduction edge over the channel's valence edge is 0.13 eV above the median of 3 series of measurements (whose values span 0.8 eV), and the barrier for holes is within 0.1 eV of the median of 2 series of measurements (whose values span 0.8 eV). In the check's Al₀.₆₄Ti₀.₃₆O₁.₆₈ on GaN, the insulator's conduction edge over the channel's valence edge is 1.55 eV above one group's measured value, and the barrier for holes is 0.66 eV above one group's measured value. This design may miss by another amount.", "percent_of_stacks_with_a_gap": 90.0, "channel_gap_ev": 3.154, "values": {"electron_barrier_ev": 3.379, "hole_barrier_ev": 1.606, "insulator_gap_ev": 8.139, "density_g_cm3": 2.423, "optical_permittivity": 2.313}, "standard_errors_of_sampling": {"electron_barrier_ev": 0.206, "hole_barrier_ev": 0.196, "insulator_gap_ev": 0.098, "density_g_cm3": 0.053, "optical_permittivity": 0.035}, "partly_crystallised_but_counted_with_the_rest": {"stacks": "0 of 10", "cells_of_the_glass": "0 of 6"}, "definitions": "The barrier for holes is the channel's valence edge less the insulator's, and that for electrons is the insulator's conduction edge less the channel's. By our own rule, the glass's valence edge passes over one filled level for every 20 anions, which in oxides usually puts it 0.2 to 0.7 eV under the highest, and with nitrogen can put it further. Its conduction edge passes over up to as many empty levels that are spread over fewer than ten atoms.", "run_times": ["r²SCAN and HSE06 on the channel's crystal in our DFT code (4 atoms): 11 s on 16 vCPUs (Intel Xeon).", "melt, quench and vibrations of the glass with PET-MAD, 6 runs (116 atoms): 2,317 to 2,415 s each on 4 vCPUs (AMD EPYC).", "r²SCAN relaxation of the glass in our DFT code, 6 runs (116 atoms): 118 to 211 s each on 16 vCPUs (AMD EPYC, Intel Xeon).", "levels of the glass in our DFT code, once with HSE06 and twice with dielectric-dependent PBE0, 6 runs (116 atoms): 167 to 314 s each on 16 vCPUs (AMD EPYC, Intel Xeon).", "melt and quench of the insulator on the channel with PET-MAD, 10 runs (304 atoms): 1,662 to 3,035 s each on 16 vCPUs (AMD EPYC).", "r²SCAN relaxation of the stack in our DFT code, 10 runs (394 atoms): 287 to 1,329 s each on 16 vCPUs (AMD EPYC, Intel Xeon)."]}